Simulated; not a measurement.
{"formula": "LaScCu2Ge2", "space_group": "P-3m1", "property": "plasma frequency and Fermi velocity", "method": {"name": "r²SCAN", "program": "The DFT code and BoltzTraP2 26.3.1", "known_error": "In our tests on 28 metals, its plasma frequencies missed the measured ones by 13% in the median and were mostly too high, most of all in the magnets Fe and FeSn, at 1.7 and 2.6 times the measured."}, "notes": ["BoltzTraP2 interpolated the bands from 1600 irreducible k-points. The sums over the Fermi surface are at 300 K, without spin–orbit coupling. The plasma frequency is Drude's, unscreened. All electrons are taken to have one mean free path λ, which isn't calculated. Correlations that make electrons heavier are left out."], "values": {"plasma_frequency_eV": 2.58, "rms_fermi_velocity_1e5_m_per_s": 3.83, "resistivity_times_mean_free_path_1e-16_ohm_m2": 32.1, "lowest_plasma_frequency_eV": 1.67, "highest_plasma_frequency_eV": 2.92, "resistivity_times_mean_free_path_along_best_axis_1e-16_ohm_m2": 26.3, "resistivity_times_mean_free_path_along_worst_axis_1e-16_ohm_m2": 57.4}, "structure": {"cell": {"a": 4.224, "c": 7.363}, "sites": [["La", "1a", 0, 0, 0], ["Sc", "1b", 0, 0, 0.5], ["Cu", "2d", "1/3", "2/3", 0.318], ["Ge", "2d", "1/3", "2/3", 0.721]], "relaxed_in": "r²SCAN", "starting_structure": "a calculated one from the Alexandria database"}, "ground_state": {"method": "r²SCAN", "program": "dft", "energy_above_hull_meV_per_atom": 0, "magnetic_order": "none"}, "notes_on_the_results": {"notes": ["The plasma frequency is 2.92 eV in the ab plane and 1.67 along c, with a root mean square of 2.58. On their own k-mesh, these sums have 0.33 states per eV and atom at the Fermi level.", "The resistivity times λ is 26.3 × 10⁻¹⁶ Ω m² in the ab plane and 57.4 along c, with a harmonic mean of 32.1."]}, "run_times": {"this_property": ["r²SCAN single point with band energies, 2 runs (6 atoms, 450 k-points): 11 s (bands at 94 k-points) and 17 s (bands at 214 k-points) on 4 vCPUs (AMD EPYC).", "r²SCAN single point with band energies, 5 runs (6 atoms, 450 k-points): from 10 s (bands at 320 k-points) to 24 s (bands at 1,600 k-points) on 16 vCPUs (AMD EPYC), summing to 79 s.", "BoltzTraP2, band interpolation and Boltzmann transport, 4 runs (6 atoms, 5 bands): from 3 s (94 irreducible k-points) to 24 s (1,600 irreducible k-points) on 4 vCPUs (AMD EPYC), summing to 38 s.", "Together these used 25 vCPU-minutes."]}}